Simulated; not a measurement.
{"formula": "Pb2TiGeO6", "space_group": "P4mm", "property": "spin–orbit splittings at the band edges", "method": {"name": "r²SCAN with spin–orbit coupling", "program": "dft", "known_error": "In our tests on 11 semiconductors with no atom heavier than tellurium, r²SCAN's split-off energies were typically 5% under the measured ones (in Carrier and Wei, arXiv:cond-mat/0403409), while its gaps are usually too narrow, and its spin splittings have had only one test against measurement (Sakano et al., arXiv:1205.3005)."}, "notes": ["The bands, and so the gap, were made self-consistent with spin–orbit coupling, with no atom moved.", "Coordinates of k are in the reciprocal axes of the conventional cell.", "The remaining notes are on the crystal's structure and ground state.", "The gap in r²SCAN is typically 20 to 30% too narrow, by our tests."], "values": {"r²SCAN_gap_without_the_coupling_eV": 2.28, "r²SCAN_gap_with_the_coupling_eV": 2.21, "valence_top_at": "near k = (0.5, 0.49, 0)", "conduction_bottom_at": "Γ", "valence_spin_splitting_meV": 0, "valence_spin_splitting_coefficient_α_eV_Å": "under 0.05", "conduction_spin_splitting_meV": 0, "conduction_spin_splitting_coefficient_α_eV_Å": "under 0.05"}, "structure": {"cell": {"a": 5.272, "c": 4.706}, "sites": [["Pb", "2c", 0.5, 0, 0], ["Ti", "1a", 0, 0, 0.4629], ["Ge", "1b", 0.5, 0.5, 0.4626], ["O", "1a", 0, 0, 0.832], ["O", "1b", 0.5, 0.5, 0.8334], ["O", "4d", 0.2556, 0.2556, 0.3534]], "relaxed_in": "r²SCAN", "starting_structure": "a calculated one from the Alexandria database"}, "ground_state": {"method": "r²SCAN", "program": "dft", "energy_above_hull_meV_per_atom": 51, "magnetic_order": "none"}, "notes_on_the_results": {"notes": ["Without the coupling, neither edge is a threefold level that lies clear of the other bands, so no split-off energy is given.", "Spins at the valence edge: the band's two branches lie within 1 meV of each other. Near M they have no splitting that is linear in k, or one with a coefficient under 0.05 eV Å. The fit gives about 0.007, which is too small to be resolved here.", "Spins at the conduction edge: the band's two branches lie within 1 meV of each other. Near Γ they have no splitting that is linear in k, or one with a coefficient under 0.05 eV Å. The fit gives about 0.018, which is too small to be resolved here."]}, "run_times": {"this_property": ["r²SCAN+SOC single point with band energies (10 atoms, 72 k-points, with a search for the band edges over many further k-points): 21 s on 16 vCPUs (Intel Xeon)."]}}